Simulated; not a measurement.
{"formula": "GdBiV2O8", "space_group": "I-4m2", "property": "orbital make-up of the electronic states", "method": {"name": "r²SCAN, with Löwdin's projections of the states", "program": "our DFT code", "known_error": "In our tests on 61 crystals, our DFT code and VASP agreed within 0.05 eV on a centre and 1 point on a share nine times in ten, but another choice of orbitals often changes a share by 10 to 60% of itself, and typically moves a centre by 0.1 eV, or by 0.3 for an early metal's d and 0.7 for a metal's p."}, "notes": ["Our DFT code projects the states on free atoms' orbitals, made orthogonal by Löwdin's method, and our own script averages over energy, so counts and shares are approximate.", "A shell's centre is the mean energy of the middle 80% of its filled states, over all its element's atoms, and its marks are the means around their 10% and 90% points. Its count includes its share of the bonds, so a formally empty shell has one too.", "What a shell has below the lowest energy that is counted, as in the 2s bands of N, O and F, is left out, so its count can be short.", "r²SCAN puts Gd's filled 4f states about 3 eV too high, and its empty ones too low.", "Energies are from the valence-band top, and states are counted down to −12 eV, or −17 for Bi 6s. A shell may have gaps between its marks, so its centre is a mean and needn't be a level. Weight in a distant band can pull a mark far out, and the centre too.", "The shares of the highest filled and the lowest empty state are means over any states that are degenerate with them. Those within 0.3 eV can differ, since a flatter band nearby can outweigh that state.", "The rest of the states lies in shells that aren't named, such as most elements' outer s, or in no orbital, as between the atoms. Most metals' empty p shells aren't projected on, so their neighbours' counts and shares take in part of that weight.", "The d shell of Gd is wide enough to take in part of the neighbours' states, so its weight in the filled states can be too high.", "These states are calculated without spin–orbit coupling, which would split Bi 6p and Gd 4f.", "The remaining notes are on the crystal's structure and ground state.", "r²SCAN can choose the wrong magnetic order, or give one to a crystal that really has none."], "caution": "The crystal's structure or ground state is in some doubt; see the notes after the results.", "structure": {"cell": {"a": 7.261, "c": 6.39}, "sites": [["Gd", "2a", 0, 0, 0], ["Bi", "2c", 0, 0.5, 0.25], ["V", "2b", 0, 0, 0.5], ["V", "2d", 0, 0.5, 0.75], ["O", "8i", 0.1798, 0, 0.6726], ["O", "8i", 0.3168, 0, 0.0811]], "relaxed_in": "r²SCAN", "starting_structure": "a calculated one, made by putting other elements into a structure from the Materials Project or the Crystallography Open Database and relaxing it with the learned potential PET-OMat"}, "values": {"filled_shells": {"Gd 5d": {"electrons_per_atom": 1.1, "centre_eV": -2.86, "lower_mark_eV": -4.4, "upper_mark_eV": -1.3}, "Gd 4f": {"electrons_per_atom": 7.1, "centre_eV": -2.42, "lower_mark_eV": -2.9, "upper_mark_eV": -1.8}, "Bi 6s": {"electrons_per_atom": 1.8, "centre_eV": -7.41, "lower_mark_eV": -9.1, "upper_mark_eV": -0.4}, "Bi 6p": {"electrons_per_atom": 1.1, "centre_eV": -4.04, "lower_mark_eV": -4.6, "upper_mark_eV": -1.9}, "V 3d": {"electrons_per_atom": 2.9, "centre_eV": -3.28, "lower_mark_eV": -4.4, "upper_mark_eV": -1.9}, "O 2p": {"electrons_per_atom": 4.8, "centre_eV": -2.28, "lower_mark_eV": -4.2, "upper_mark_eV": -0.8}}, "shares_within_0.3_eV_of_the_valence_band_top_percent": {"O 2p": 73, "Bi 6s": 15, "V 3d": 7, "Gd 4f": 1, "the rest": 4}, "shares_within_0.3_eV_of_the_conduction_band_bottom_percent": {"V 3d": 68, "O 2p": 14, "Bi 6p": 9, "Gd 5d": 4, "Gd 4f": 1, "the rest": 3}, "shares_of_the_highest_filled_state_percent": {"O 2p": 76, "Bi 6s": 14, "V 3d": 6, "the rest": 3}, "shares_of_the_lowest_empty_state_percent": {"V 3d": 68, "Gd 5d": 18, "O 2p": 12, "the rest": 2}, "other_spins_edge_below_the_valence_band_top_eV": 0.01, "other_spins_edge_above_the_conduction_band_bottom_eV": 0.08, "top_and_bottom_have_opposite_spins": false}, "ground_state": {"method": "r²SCAN", "program": "our DFT code", "energy_above_hull_meV_per_atom": 2, "magnetic_order": "ferromagnetic", "kind_of_order_is_decided_in_this_method": false}, "notes_on_the_results": {"notes": ["The remaining notes are on the crystal's structure and ground state.", "The magnetic order is undecided, since the lowest states are too close to rank with confidence.", "Without spin–orbit coupling, a wide gap in r²SCAN of an oxide of Bi is typically within about 10% of the measured edge of absorption."]}, "run_times": {"this_property": ["Our DFT code, r²SCAN single point with density of states (12 atoms, 6×6×6 k-mesh, 12×12×12 k-mesh for the density of states, spin-polarised): 76 s on 16 vCPUs (Intel Xeon)."]}}